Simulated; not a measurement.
{"formula": "La10NiSi5", "space_group": "Fmm2", "property": "electric field gradients and quadrupole couplings", "method": {"name": "r²SCAN", "program": "our DFT code", "known_error": "These runs use our DFT code's usual PAW data, as the ground state did."}, "notes": ["The gradients are for atoms at rest. Vzz is the tensor's principal value of largest size. A coupling is the size of eQVzz/h, for the isotope's tabulated quadrupole moment Q (Stone, IAEA, INDC(NDS)-0833, 2021). A site's number counts its element's sites in the structure's order.", "The gradients are those of the magnetic state, whose order, uneven filling of the orbitals or slight distortion can give a site a gradient or an asymmetry that the structure's symmetry forbids. Where it makes a site's atoms differ, the largest is given. An NQR line leaves out the hyperfine field of that order, which would split it.", "The remaining notes are on the crystal's structure and ground state.", "r²SCAN can give a metal moments that are too large, or that the real one lacks, and can choose the wrong order."], "caution": "Some of these results are doubtful; see the notes after them.", "structure": {"cell": {"a": 11.001, "b": 14.44, "c": 11.345}, "sites": [["La", "8c", 0, 0.144, 0], ["La", "8c", 0, 0.1582, 0.34], ["La", "8d", 0.2127, 0, 0.447], ["La", "16e", 0.1745, 0.1447, 0.681], ["Ni", "4a", 0, 0, 0.583], ["Si", "4a", 0, 0, 0.7954], ["Si", "8b", 0.25, 0.25, 0.4279], ["Si", "8d", 0.1125, 0, 0.1785]], "relaxed_in": "r²SCAN", "starting_structure": "a guess, made by putting other elements into another crystal's structure, and relaxing or resizing it with learned potentials"}, "values": {"sites": {"La1": {"Vzz_1e21_V_per_m2": 9.27, "asymmetry": 0.37, "Vzz_axis": "at 64° to its shortest bond (to Si)", "isotope": "139La", "quadrupole_coupling_size_MHz": 46.2, "highest_NQR_line_MHz": 9.75}, "La2": {"Vzz_1e21_V_per_m2": 11.1, "asymmetry": 0.75, "Vzz_axis": "at 49° to its shortest bond (to Si)", "isotope": "139La", "quadrupole_coupling_size_MHz": 55.5, "highest_NQR_line_MHz": 11.2}, "La3": {"Vzz_1e21_V_per_m2": 11.3, "asymmetry": 0.69, "Vzz_axis": "along b", "isotope": "139La", "quadrupole_coupling_size_MHz": 56.1, "highest_NQR_line_MHz": 11.4}, "La4": {"Vzz_1e21_V_per_m2": 9.11, "asymmetry": 0.08, "Vzz_axis": "at 36° to its shortest bond (to Ni)", "isotope": "139La", "quadrupole_coupling_size_MHz": 45.4, "highest_NQR_line_MHz": 9.72}, "Ni": {"Vzz_1e21_V_per_m2": 7.49, "asymmetry": 0.0, "isotope": "61Ni", "quadrupole_coupling_size_MHz": 29.3, "highest_NQR_line_MHz": 14.7}, "Si1": {"Vzz_1e21_V_per_m2": -1.15, "asymmetry": 0.39}, "Si2": {"Vzz_1e21_V_per_m2": -1.38, "asymmetry": 0.93}, "Si3": {"Vzz_1e21_V_per_m2": 2.75, "asymmetry": 0.05}}}, "ground_state": {"method": "r²SCAN", "program": "our DFT code", "energy_above_hull_meV_per_atom": 8, "magnetic_order": "antiferromagnetic"}, "notes_on_the_results": {"notes": ["The gradient at Ni is less sure than the known error says. In our repeats of gradients over 0.3 × 10²¹ V/m² that passed our other checks, our DFT code's and VASP's sizes differed by over a quarter at 17 of 48 sites of Ni, against 4% of the sites of most other elements.", "At Ni, Si1, Si2 and Si3, a coarser mesh of k-points may change the gradient by up to a quarter, or by 0.04 × 10²¹ V/m² where it is small.", "Where the asymmetry is near 1, Vzz's sign and axis say little."]}, "run_times": {"this_property": ["Our DFT code, r²SCAN single point with electric field gradients (32 atoms, 128 k-points, spin-polarised): 17 min on 16 vCPUs (Intel Xeon).", "Our DFT code, r²SCAN single point with electric field gradients on a coarser k-mesh as a check (32 atoms, 60 k-points, spin-polarised): 5.2 min on 16 vCPUs (Intel Xeon).", "Together these used 5.8 vCPU-hours."]}}